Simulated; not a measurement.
{"formula": "Li2CuCl3", "space_group": "Imm2", "property": "Bader charges", "method": {"name": "r²SCAN, with Bader's analysis of the density", "program": "our DFT code", "known_error": "In our tests on over 100 crystals, our DFT code's and VASP's mean charges of an element differed by 0.01 e in the median, and by about 0.3 e at most, in perchlorates, where our DFT code's match a calculation with all the electrons."}, "notes": ["Sites are numbered by element in the order of the structure's list, and are given only where an element's atoms differ by 0.05 e or more.", "A Bader charge is not an oxidation state: in a salt it's usually smaller, and in an alloy it also counts how the atoms share the space.", "Our own script averages the atoms' charges, and gives any maximum of the density on a bond between two like atoms of a non-metal or metalloid to those atoms.", "The remaining notes are on the crystal's structure and ground state.", "r²SCAN binds monovalent Cu in halides too weakly against divalent Cu and the metal, by 0.3 to 0.5 eV for each Cu atom in our tests against measurement. So it makes the real CuCl, CuBr and CuI unstable, and halides with less Cu too stable.", "r²SCAN puts Cu's and Ag's filled d levels too high, so such a compound's gap is typically 1 to 2 eV too narrow, and can close."], "caution": "The crystal's structure or ground state is in some doubt; see the notes after the results.", "values": {"mean_charges_e": {"Li": 0.9, "Cu": 0.64, "Cl": -0.81}, "charges_of_unlike_sites_e": {"Cl1": -0.77, "Cl2": -0.83}, "mean_basin_volumes_Å3": {"Li": 3.6, "Cu": 15.2, "Cl": 32.4}}, "structure": {"cell": {"a": 3.851, "b": 11.508, "c": 5.399}, "sites": [["Li", "4d", 0, 0.3345, 0], ["Cu", "2a", 0, 0, -0.0019], ["Cl", "2b", 0, 0.5, 0.741], ["Cl", "4d", 0, 0.1656, 0.7507]], "relaxed_in": "r²SCAN", "starting_structure": "a calculated one from the Alexandria database"}, "ground_state": {"method": "r²SCAN", "program": "our DFT code", "energy_above_hull_meV_per_atom": 22, "magnetic_order": "none"}, "notes_on_the_results": {"notes": ["The remaining notes are on the crystal's structure and ground state.", "Learned potentials relaxed some other structures of this formula and put them higher, and DFT didn't calculate them, so one may still be lower."]}, "run_times": {"this_property": ["Our DFT code, r²SCAN single point with Bader charges (6 atoms, 320 k-points): 17 s on 4 vCPUs (Intel Xeon)."]}}